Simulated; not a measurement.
{"formula": "CsMgBr3", "space_group": "P6_3/mmc", "property": "relaxed structure and formation energy", "method": {"name": "r²SCAN+rVV10", "program": "dft", "known_error": "On compounds with a large volume per atom in our tests, it missed measured formation enthalpies by 0.06 eV per atom and volumes by 1.7% on average. Its competing phases and elements may have used any of our builds. Put on one zero, their energies agreed within 0.13 meV per atom in nine of ten, but about one magnetic run in fifty ended in another state."}, "notes": ["A learned potential took the relaxation's first steps, and DFT finished it. No distortion of lower symmetry was looked for, except any that an order of spins or orbitals brings, so the crystal may be unstable against one.", "The hull is built from a list of measured and predicted phases of these elements, in the same method. Most of those were relaxed by a learned potential and then loosely by DFT, which in a few left the potential's cell as it was.", "The formation energy is relative to bcc Cs, hcp Mg and solid Br₂.", "The gap of a halide in r²SCAN+rVV10 is typically 25 to 35% too narrow, by our tests."], "caution": "Some of these results are doubtful; see the notes after them.", "values": {"formation_energy_eV_per_atom": -1.908, "energy_above_hull_meV_per_atom": 0, "cohesive_energy_eV_per_atom": 3.32, "band_gap_eV": 4.96, "gap_is_direct": true, "least_direct_gap_eV": 4.96, "density_g_per_cm3": 4.14, "volume_Å3_per_atom": 31.83, "magnetic_order": "none", "dimensions_of_bonding": 3, "is_polar": false, "nearest_neighbours_Å": {"Mg–Br": 2.66, "Cs–Br": 3.78}, "neighbours": {"Cs": "12 Br (6 at 3.78 and 6 at 3.93 Å) [CsBr₁₂ anticuboctahedron]", "Mg": "6 Br at 2.66 Å [MgBr₆ octahedron]", "Br": "2 Mg at 2.66 Å (75° apart) and 4 Cs (2 at 3.78 and 2 at 3.93 Å)"}, "shortest_distances_of_other_pairs_Å": {"Mg–Mg": 3.22}, "lowest_mixture_of_other_formulas": [{"formula": "Cs2MgBr4", "space_group": "I4/mmm", "share_of_atoms": 0.7, "formation_energy_eV_per_atom": -1.936, "structure_is_by_analogy": true}, {"formula": "MgBr2", "space_group": "P-3m1", "share_of_atoms": 0.3, "formation_energy_eV_per_atom": -1.71, "structure_is_from": "the Materials Project"}], "energy_above_that_mixture_meV_per_atom": -39}, "structure": {"cell": {"a": 7.551, "c": 6.447}, "sites": [["Cs", "2c", "1/3", "2/3", 0.25], ["Mg", "2a", 0, 0, 0], ["Br", "6h", 0.8379, 0.6758, 0.25]], "relaxed_in": "r²SCAN+rVV10", "before_relaxation": {"source": "a calculated one from the Materials Project", "space_group": "P6_3/mmc", "cell": {"a": 7.648, "c": 6.51}, "sites": [["Cs", "2c", "1/3", "2/3", 0.25], ["Mg", "2a", 0, 0, 0], ["Br", "6h", 0.8398, 0.6796, 0.25]]}}, "notes_on_the_results": {"notes": ["Through its 6 Br, Mg shares faces with 2 Mg. That count leaves out Cs.", "Learned potentials relaxed some other structures of this formula and put them higher, and DFT didn't calculate them, so one may still be lower. The nearest is in space group Pm-3m, and is estimated to lie about 30 meV per atom higher.", "The relaxed crystal is itself among the listed phases, one from the Materials Project, and the Materials Project or the COD lists a sample in its space group.", "No moments survive from a start with parallel spins.", "The band gap is direct, at Γ."]}, "run_times": {"relaxation_and_ground_state": ["r²SCAN+rVV10 single point, 2 runs (10 atoms): 7 s (150 k-points) and 11 s (36 k-points, spin-polarised) on 4 vCPUs (AMD EPYC).", "r²SCAN+rVV10 relaxation (10 atoms, 36 k-points, 5 steps): 13 s on 4 vCPUs (AMD EPYC).", "r²SCAN+rVV10 single point with band energies, 2 runs (10 atoms, 36 k-points): 7 s (bands at 3 k-points) and 10 s (bands at 40 k-points) on 4 vCPUs (AMD EPYC).", "Together these used 3.2 vCPU-minutes."]}}